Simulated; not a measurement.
{"formula": "SrCaLa14", "space_group": "P4/mmm", "property": "magnetic ground state among collinear orders", "method": {"name": "r²SCAN", "program": "dft", "known_error": "On metals with no moment on V to Ni or in an f shell in our tests, it told rightly whether a magnet has a net moment or is an antiferromagnet in 4 of 7, gave moments to 7 of 18 that have no magnetic order, and made weak magnets' moments several times too large. Its competing phases and elements may have used any of our builds. Put on one zero, their energies agreed within 0.13 meV per atom in nine of ten, but about one magnetic run in fifty ended in another state."}, "notes": ["The moments are spins alone, and a site's is that within a sphere whose radius is about 0.4 of its atom's shortest bond.", "A label such as La4 counts that element's sites, in the structure's order.", "r²SCAN can give a metal moments that are too large, or that the real one lacks, and can choose the wrong order."], "caution": "Some of these results are doubtful; see the notes after them.", "values": {"magnetic_order": "antiferromagnetic", "kind_of_order_is_decided_in_this_method": true, "net_moment_μB_per_formula_unit": 0.0, "site_moments_μB": {"La4": [0.79, -0.79]}}, "structure": {"cell": {"a": 7.629, "c": 10.99}, "sites": [["Sr", "1a", 0, 0, 0], ["Ca", "1c", 0.5, 0.5, 0], ["La", "1b", 0, 0, 0.5], ["La", "1d", 0.5, 0.5, 0.5], ["La", "2e", 0, 0.5, 0.5], ["La", "2f", 0, 0.5, 0], ["La", "8r", 0.2519, 0.2519, 0.2616]], "relaxed_in": "r²SCAN", "starting_structure": "a calculated one from the Alexandria database"}, "ground_state": {"method": "r²SCAN", "program": "dft", "energy_above_hull_meV_per_atom": 22}, "notes_on_the_results": {"notes": ["By their coarse meshes of k-points, the list's energies can be several meV off.", "Spins are opposed in all of the La4–La4 pairs at 5.39 Å and in none at 7.63 Å.", "This is the lowest state found from seven collinear starts. The list's distances and energies, per magnetic atom, are from rougher runs with fewer k-points, on the structure relaxed from parallel spins. With the two compared states relaxed and with the full k-points, this state lies 276 meV per magnetic atom below parallel spins. The list leaves out further states, from +6.2 up. The atoms that count as magnetic here are 1/7 of the La."]}}